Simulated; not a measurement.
{"title": "A matched pair for the selective deposition of Co: Co(CO)₃(NO), with SiMe₃(NMe₂) as the inhibitor, on TiN(100) and on SiO₂", "precursor": "Co(CO)₃(NO) [tricarbonyl(nitrosyl)cobalt]", "inhibitor": "SiMe₃(NMe₂) [(dimethylamino)trimethylsilane]", "co-reactant": "H₂ [hydrogen]", "series": ["Selective deposition: Co(CO)₃(NO) [tricarbonyl(nitrosyl)cobalt], after SiMe₃(NMe₂) [(dimethylamino)trimethylsilane], on two surfaces. The first is each member in turn, and the second is amorphous SiO₂ with 4.1 OH per nm²", "Selective deposition: each precursor, after SiMe₃(NMe₂) [(dimethylamino)trimethylsilane], on two surfaces. The first is bare TiN(100), and the second is amorphous SiO₂ with 4.1 OH per nm²"], "method": "Plane-wave PAW DFT, on periodic slabs. Learned potentials quenched any glass and proposed the poses and paths, and r²SCAN+rVV10 refined the lowest, so it gives the structures, bond lengths and charges. The other functionals' energies are single points on those structures, with hybrids only where the slab has a gap. A lower pose or path may exist, and only a few sorts of first reaction were searched. On a layer those were up to three sorts at what is left of the surface, and one attack on the inhibitor.", "known_errors": "Such calculations failed our test of whether they predict a measured selectivity. A kinetic rule, which we fixed beforehand, turned their energies into a call of growth on one surface, on the other, or with no selectivity. It was right for 22 of 50 published cases (44%), where always saying “no selectivity” is right for 25. Of the 25 selective cases it got 6 and had 3 backwards, and it called 9 of the other 25 selective. Where all the functionals agreed it was right for 19 of 38. On 24 further cases it got 11, as does that same guess. This tests the slabs, the energies and that rule together, and says nothing of any one energy's accuracy. The simpler comparisons of rates that are given here weren't tested themselves, and neither they nor the methods' agreement should be read as a forecast of whether or where a film grows. Each surface is one small, ideal patch, which is taken to stay as it is. A rate is that of the most reactive site that was found, however scarce, so a face with few such sites can seem as reactive as one with many. Steps, grain boundaries, dirt, later reactions, the precursor's decomposition in the gas and the growth of nuclei are left out, so a ratio of first steps' rates isn't a film's selectivity. This method's transition states missed our check against measurements: r²SCAN+rVV10 put 18 of 19, mostly of small molecules on silicon and metals, lower against the gas than experiments do, and was off by 0.38 eV on average (76% of their mean size, or 3.7 decades in a rate at 250 °C), and rev-vdW-DF2 by 0.30 eV (59%). A second check judged r²SCAN+rVV10's mean errors by pass marks that we fixed beforehand. Its measurements are mostly of small molecules, and its desorptions mostly of weakly bound ones, near 200 K. The 55 free-energy barriers to desorption from metals were 22% off, mostly too high, which passes, but is no better than guessing one value for all (rev-vdW-DF2 was 30% off, mostly too low, and misses). Without Au and Ag r²SCAN+rVV10's error is 32%, which would miss. The 31 on bare oxides and graphite were 18% off, which passes (rev-vdW-DF2 was 29% off, and misses). The 20 prefactors of desorption were 1.5 decades off, mostly too high, which only just passes, but is no better than guessing one value for all. The 16 free-energy barriers to a first reaction on metals were 26% off, mostly too low, which misses (rev-vdW-DF2 was 26% off, mostly too low, and misses). The 14 free-energy barriers to a layer's decomposition on metals were 51% off, mostly too high, which misses, and is no better than guessing one value for all (rev-vdW-DF2 was 50% off, and misses). The worst was four times too high, in a perfect layer that left its fragments no free site, and 3 more layers gave no value. The 10 chances that a precursor reacts at a collision were 4.2 decades off, too high in 8, which misses, and is no better than guessing one value for all (rev-vdW-DF2 was 4.0 decades off, too high in 8, and misses). About half of those references are our estimates from the dose that saturates a face, whereas the calculation is for its best site. The 12 chances that H₂ or CH₄ reacts at a collision with a metal were 1.6 decades off, too high in 12, which passes (rev-vdW-DF2 was 1.0 decades off, too high in 10, and passes). The 43 full layers' densities were 27% off, which misses. On metals the outcome was right for 42 of 43 molecules that react on heating, and 18 of 27 that leave whole, which misses. Another 5 of its slowest cases hadn't ended. No rate was checked for a precursor of Mo, Ru or Hf, on a native oxide, or for any precursor on a layer. The SiO₂ slab isn't in its lowest form. The values here count from the slab as it was prepared, unless they say otherwise.", "definitions": "Energies are electronic ones, in eV, with no zero-point term. A binding energy, a top and a reaction energy count from the surface and the molecule apart, and are negative where they lie lower. A reaction's top is its highest saddle, or what stands in for one, and its products may lie higher still. Its barrier is that top above the whole molecule's bound state, as it's given. No barrier was searched between that state and the gas or a path's start, so the desorption barrier is taken as the binding's size. A reaction's values are those of the site where its path was followed, and its product may lie lower at another. A table of the fastest reaction's rates takes each method's own fastest at each temperature. But on a layer each reaction's way in from the gas was followed too, and gives the top where it's the harder step. A layer's loss counts from the intact layer, with any co-reactant apart. It's that of one of the better-held molecules, so a weaker one may go sooner, and the last ones later. A method that has no value for it is given r²SCAN+rVV10's in the fates. Those and the uptakes are a freshly dosed layer's, before any co-reactant. A star marks what is bound to the surface, and ·H a molecule or ligand that has taken up a hydrogen.", "rates": {"about": "Rates are by transition-state theory, from each named method's energies on r²SCAN+rVV10's structures, with a value for each temperature. The spread is the range of the methods' logarithms. rev-vdW-DF2 and optB88-vdW are close kin, so their agreement shows little. Gases are ideal, with their translation, rigid rotation, symmetry number and spin. Calculated vibrations are r²SCAN+rVV10's harmonic ones, of the whole molecule and of the surface's light atoms that it engages. A small imaginary one counts as real, and any under 50 cm⁻¹ is raised to that. Vibrations from the clean face are r²SCAN+rVV10's harmonic ones for the same sort of state without the inhibitor, so they leave out any entropy that crowding takes. Estimated vibrations come from a rule of ours, which turns a gas's rigid motions into soft vibrations and is fitted to calculated ones, so their prefactors are only typical ones. On 919 calculated states, most of them outside that fit, it misses the free energy's thermal part by 12% on average (about 13-fold in a rate at 280 °C), and by far more with bulky ligands, so it's shifted to match a like calculated state where there is one. Every site is taken to cover 0.2 nm², to match the calculated one, to ignore its neighbours and to trap each molecule that strikes it while it's empty. Desorption follows from that by detailed balance. “At once” marks a constant over kT/h, about 10¹³ s⁻¹, where this theory fails and no spread is given. A reaction's rate is how fast an unreacted site is converted for good, if that were its only reaction. A product can fall back until its by-product leaves, or until a further step uses it up, which is assumed to take a second. Only the time that a site spends unreacted is counted, so a rate can exceed that step's. A layer's group that leaves as a molecule counts as lost only once it's in the gas. An H atom that splits off an arriving molecule on a metal is assumed not to return. The rate includes the wait for a molecule, so it can't exceed the collisions, and methods that all reach that limit may still differ on the barrier. Tunnelling, other conformers and a weakly bound molecule's free gliding are left out, so the spread isn't the whole error. These are single steps on an ideal face, and not rates of growth.", "celsius": [150, 250, 350], "pressures_Pa": {"precursor": 10, "inhibitor": 100, "co-reactant": 100}}, "surfaces": {"TiN(100)": {"is": "bare TiN(100)", "work_function_eV": {"r²SCAN+rVV10": 2.79}}, "SiO₂": {"is": "amorphous SiO₂ with 4.1 OH per nm²", "note": "This is one patch of 1.5 nm² of one glass, whose sites differ from each other and from other patches'. It has strained small rings, and hollows about 5 Å deep.", "slab's_band_edges_from_the_vacuum_eV": {"r²SCAN+rVV10": {"highest_filled": -8.15, "lowest_empty": -1.93}, "HSE06-D3(BJ)": {"highest_filled": -9.09, "lowest_empty": -1.75}}}}, "precursor_on_the_clean_surfaces": {"TiN(100)": {"cell": "1.16 nm², 104 atoms before the gas, 3×3 k-points and 540 eV", "doubts": ["Some of these results are doubtful; see the notes after them."], "whole_molecule": {"held_by": "1 bond between its N and the face's Ti, 3 bonds between its O and the face's Ti and 1 bond between its Co and the face's Ti", "shortest_distances_Å": {"its N to the face's Ti": 1.87, "its O to the face's Ti": 1.91, "its Co to the face's Ti": 2.92}, "its_most_stretched_bond": "Co–N, by 23%", "bader_charge_of_the_bound_molecule_e": -1.91, "binding_energy_eV": {"r²SCAN+rVV10": -2.66, "rev-vdW-DF2": -1.92, "optB88-vdW": -2.23, "spread": "0.74 eV (28%)"}, "vibrations": "calculated", "desorption": {"log10_prefactor_per_second_at_250_C": 20.1, "log10_rate_constant_per_second": {"r²SCAN+rVV10": [-11.2, -5.2, -1.1], "rev-vdW-DF2": [-2.4, 1.9, 4.8], "optB88-vdW": [-6.1, -1.0, 2.3], "spread": [8.8, 7.1, 5.9]}}}, "fastest_reaction_by_r²SCAN+rVV10_at_250_C": {"equation": "Co(CO)₃(NO) → O* + C₃CoNO₃*", "doubts": ["Some of these results are doubtful; see the notes after them."], "sort": "scission of its N–O bond", "lengths_at_its_top_Å": {"N–O, parting": 1.9}, "bader_charge_of_the_gas's_atoms_at_its_end_e": -2.54, "reaction_energy_eV": {"r²SCAN+rVV10": -3.5, "rev-vdW-DF2": -2.59, "optB88-vdW": -3.04, "spread": "0.91 eV (26%)"}, "vibrations": "calculated", "log10_prefactor_per_second_at_250_C": 14.0, "notes_on_the_results": {"doubts": ["Its reaction energy is that of a lower form of the product, to which no way was calculated."]}}, "other_reactions": [{"equation": "Co(CO)₃(NO) → Co(CO)₂(NO)* + CO*", "doubts": ["Some of these results are doubtful; see the notes after them."], "r²SCAN+rVV10": {"reaction_energy_eV": -2.22}, "notes_on_the_results": {"doubts": ["Its top is a constrained structure, and no saddle.", "At 250 °C its product mostly falls back.", "Its reaction energy is that of a lower form of the product, to which no way was calculated."]}}, {"equation": "Co(CO)₃(NO) → Co(CO)₃* + NO*", "doubts": ["Some of these results are doubtful; see the notes after them."], "r²SCAN+rVV10": {"reaction_energy_eV": -2.93}, "notes_on_the_results": {"doubts": ["Its saddle is very loose, or another motion's.", "Its reaction energy is that of a lower form of the product, to which no way was calculated."]}}], "notes_on_the_results": {"doubts": ["The bound molecule has a bond far longer than in the gas (Co–N, by 23%), so it's only loosely called whole.", "The program warned of the electronic state or energy of the bound molecule (density in vacuum)."]}}, "SiO₂": {"cell": "1.45 nm², 101 atoms before the gas, 1×1 k-points and 540 eV", "whole_molecule": {"held_by": "1 hydrogen bond between its O and the face's H", "shortest_distances_Å": {"its O to the face's H": 1.9}, "bader_charge_of_the_bound_molecule_e": 0.01, "binding_energy_eV": {"r²SCAN+rVV10": -0.7, "rev-vdW-DF2": -0.58, "optB88-vdW": -0.87, "HSE06-D3(BJ)": -0.76, "ωB97M-V": -0.69, "spread": "0.29 eV (41%)"}, "vibrations": "calculated", "desorption": {"log10_prefactor_per_second_at_250_C": 17.6, "log10_rate_constant_per_second": {"r²SCAN+rVV10": [10.5, 11.9, 12.8], "rev-vdW-DF2": [12.0, "at once", "at once"], "optB88-vdW": [8.6, 10.3, 11.5], "HSE06-D3(BJ)": [9.9, 11.4, 12.4], "ωB97M-V": [10.6, 12.0, 12.9], "spread": [3.4, null, null]}}}, "fastest_reaction_by_r²SCAN+rVV10_at_250_C": {"equation": "Co(CO)₃(NO) → Co(CO)₂(NO)* + CO", "sort": "loss of its CO to the gas", "lengths_at_its_top_Å": {"Co–C, parting": 2.87, "Co–O, forming": 2.42}, "reaction_energy_with_the_by_product_in_the_gas_eV": {"r²SCAN+rVV10": 0.9, "rev-vdW-DF2": 0.9, "optB88-vdW": 0.66, "HSE06-D3(BJ)": 0.65, "ωB97M-V": 0.47, "spread": "0.43 eV (48%)"}, "desorption_barrier_of_the_by_product_eV": {"r²SCAN+rVV10": 0.12, "rev-vdW-DF2": 0.09, "optB88-vdW": 0.14, "HSE06-D3(BJ)": 0.12, "ωB97M-V": 0.12, "spread": "0.05 eV (42%)"}, "vibrations": "calculated", "log10_prefactor_per_second_at_250_C": 14.4}}}, "inhibitor_on_the_clean_surfaces": {"TiN(100)": {"cell": "1.16 nm², 104 atoms before the gas, 3×3 k-points and 510 eV", "whole_molecule": {"held_by": "1 bond between its N and the face's Ti", "shortest_distances_Å": {"its N to the face's Ti": 2.53}, "its_most_stretched_bond": "Si–N, by 3%", "bader_charge_of_the_bound_molecule_e": -0.07, "binding_energy_eV": {"r²SCAN+rVV10": -1.21, "rev-vdW-DF2": -0.98, "optB88-vdW": -1.16, "spread": "0.23 eV (19%)"}, "vibrations": "calculated", "desorption": {"log10_prefactor_per_second_at_250_C": 19.3, "log10_rate_constant_per_second": {"r²SCAN+rVV10": [6.1, 8.7, 10.4], "rev-vdW-DF2": [8.9, 10.9, 12.2], "optB88-vdW": [6.8, 9.2, 10.8], "spread": [2.8, 2.2, 1.8]}}}, "fastest_reaction_by_r²SCAN+rVV10_at_250_C": {"equation": "SiMe₃(NMe₂) → C₅H₁₄NSi* + H*, by C–H scission, on the face's metal atoms", "doubts": ["Some of these results are doubtful; see the notes after them."], "sort": "scission of one of its C–H bonds on the face's metal atoms", "lengths_at_its_top_Å": {"C–H, parting": 1.67}, "bader_charge_of_the_gas's_atoms_at_its_end_e": -1.1, "vibrations": "calculated", "log10_prefactor_per_second_at_250_C": 12.3, "notes_on_the_results": {"doubts": ["By r²SCAN+rVV10 at 250 °C its H could return within a second, so its rate holds only if that H is carried off."]}}, "other_reactions": [{"equation": "SiMe₃(NMe₂) → C₅H₁₄NSi* + H*, by C–H scission, with the H going to the face's N", "notes_on_the_results": {"doubts": ["At 250 °C its product mostly falls back."]}}, {"equation": "SiMe₃(NMe₂) → SiMe₃* + NMe₂*", "notes_on_the_results": {"doubts": ["At 250 °C its product mostly falls back."]}}]}, "SiO₂": {"cell": "1.45 nm², 101 atoms before the gas, 1×1 k-points and 540 eV", "whole_molecule": {"held_by": "1 hydrogen bond between its N and the face's H", "shortest_distances_Å": {"its N to the face's H": 1.61}, "its_most_stretched_bond": "Si–N, by 3%", "bader_charge_of_the_bound_molecule_e": 0.12, "binding_energy_eV": {"r²SCAN+rVV10": -1.08, "rev-vdW-DF2": -1.06, "optB88-vdW": -1.3, "HSE06-D3(BJ)": -1.18, "ωB97M-V": -1.06, "spread": "0.24 eV (22%)"}, "vibrations": "calculated", "desorption": {"log10_prefactor_per_second_at_250_C": 18.4, "log10_rate_constant_per_second": {"r²SCAN+rVV10": [6.5, 8.8, 10.3], "rev-vdW-DF2": [6.8, 9.0, 10.5], "optB88-vdW": [4.0, 6.7, 8.6], "HSE06-D3(BJ)": [5.4, 7.9, 9.6], "ωB97M-V": [6.9, 9.1, 10.6], "spread": [2.9, 2.4, 2.0]}}}, "fastest_reaction_by_r²SCAN+rVV10_at_250_C": {"equation": "O–H* + SiMe₃(NMe₂) → O–SiMe₃* + HNMe₂", "doubts": ["Some of these results are doubtful; see the notes after them."], "sort": "exchange of its NMe₂ with the face's O–H", "lengths_at_its_top_Å": {"O–H, parting": 2.16, "H–N, forming": 1.02, "Si–O, forming": 1.93}, "reaction_energy_with_the_by_product_in_the_gas_eV": {"r²SCAN+rVV10": -0.99, "rev-vdW-DF2": -0.92, "optB88-vdW": -1.02, "HSE06-D3(BJ)": -1.01, "ωB97M-V": -1.0, "spread": "0.10 eV (10%)"}, "desorption_barrier_of_the_by_product_eV": {"r²SCAN+rVV10": 0.51, "rev-vdW-DF2": 0.47, "optB88-vdW": 0.66, "HSE06-D3(BJ)": 0.54, "ωB97M-V": 0.54, "spread": "0.19 eV (37%)"}, "vibrations": "calculated", "log10_prefactor_per_second_at_250_C": 12.1, "notes_on_the_results": {"doubts": ["An approximate top stands in for its transition state, so its rate is rough.", "Its top is a saddle that a separate search of ours found, and wasn't converged again here."]}}}}, "inhibitor_layers": {"TiN(100)": {"form": "a layer of SiC₅H₁₄N from SiMe₃(NMe₂), held by C–Ti and N–Ti bonds (SiMe₃(NMe₂) → SiC₅H₁₄N* + ½ H₂)", "doubts": ["Some of these results are doubtful; see the notes after them."], "molecules_in_the_cell": 4, "molecules_per_nm2": 2.2, "height_Å": 5.5, "bonds_to_the_face": {"C–Ti": {"for_each_molecule": 1.0, "mean_Å": 2.22}, "N–Ti": {"for_each_molecule": 1.0, "mean_Å": 2.41}}, "share_of_the_face_hidden_from_above": 0.92, "widest_opening_from_above_Å": 1.5, "widest_opening_with_one_missing_Å": 5.3, "energy_of_adding_the_first_eV": {"r²SCAN+rVV10": -0.99, "rev-vdW-DF2": -0.67, "optB88-vdW": -0.88, "spread": "0.32 eV (32%)"}, "notes_on_the_results": {"doubts": ["By r²SCAN+rVV10 this form wouldn't be taken up in 100 s at 100 Pa and then stay for a second, between 100 and 300 °C, so the layer may not form.", "The program warned of the cell with 1 molecule (density in vacuum).", "The program warned of the cell with 2 molecules (density in vacuum).", "The program warned of the cell with 3 molecules (density in vacuum).", "The program warned of the cell with 4 molecules (density in vacuum).", "The program warned of the cell with 5 molecules (density in vacuum).", "The program warned of the layer with a hole (density in vacuum)."]}}, "SiO₂": {"form": "a layer of SiC₃H₉ from SiMe₃(NMe₂), held by Si–O bonds, in place of some of the face's H (SiMe₃(NMe₂) + H* → SiC₃H₉* + C₂H₇N)", "molecules_in_the_cell": 4, "molecules_per_nm2": 2.8, "height_Å": 3.1, "bonds_to_the_face": {"Si–O": {"for_each_molecule": 1.0, "mean_Å": 1.67}}, "share_of_the_face_hidden_from_above": 0.79, "widest_opening_from_above_Å": 3.2, "widest_opening_with_one_missing_Å": 5.1, "face's_protons_left_in_the_cell": {"O–H": 2}, "energy_of_adding_the_first_eV": {"r²SCAN+rVV10": -1.06, "rev-vdW-DF2": -0.97, "optB88-vdW": -1.11, "HSE06-D3(BJ)": -1.12, "ωB97M-V": -1.06, "spread": "0.15 eV (14%)"}, "loss_by_heat": {"equation": "C₃H₉OSi* + H* → C₃H₁₀OSi", "doubts": ["Some of these results are doubtful; see the notes after them."], "reaction_energy_with_the_by_product_in_the_gas_eV": {"r²SCAN+rVV10": 2.16, "rev-vdW-DF2": 1.95, "optB88-vdW": 2.21, "HSE06-D3(BJ)": 2.31, "ωB97M-V": 2.17, "spread": "0.36 eV (17%)"}, "vibrations": "calculated and estimated", "log10_rate_per_molecule_per_second": {"r²SCAN+rVV10": [-5.6, -1.4, 1.1], "rev-vdW-DF2": [-3.7, -0.4, 1.9], "optB88-vdW": [-6.0, -1.5, 1.2], "HSE06-D3(BJ)": [-7.2, -2.5, 0.2], "ωB97M-V": [-5.7, -1.7, 0.8], "spread": [3.5, 2.1, 1.7]}, "notes_on_the_results": {"doubts": ["Its top has no imaginary vibration among the atoms that were moved, so it's very flat, or needs more of the face to move.", "A path with a saddle 0.28 eV lower was passed over, for its poorer product or its other stages.", "The step C₃H₉OSi* + H* → C₃H₁₀OSi uses up a cell's 2 remaining acidic H, so by itself it can take at most 2 of its 4 molecules, and only thins the layer.", "The layer is crowded, in that its weakest molecule gains 0.4 eV less than a lone one in r²SCAN+rVV10. Any one molecule's loss can relieve that, so a fast loss may only thin the layer."]}}, "loss_by_H₂": {"equation": "C₃H₉Si* + H₂ → C₃H₁₀Si + H*", "doubts": ["Some of these results are doubtful; see the notes after them."], "reaction_energy_with_the_by_product_in_the_gas_eV": {"rev-vdW-DF2": 1.13, "optB88-vdW": 1.4, "HSE06-D3(BJ)": 1.21, "ωB97M-V": 1.29}, "vibrations": "calculated", "log10_rate_per_molecule_per_second": {"rev-vdW-DF2": [-24.9, -19.4, -15.7], "optB88-vdW": [-25.6, -20.0, -16.1], "HSE06-D3(BJ)": [-25.7, -16.2], "ωB97M-V": [-27.4, -21.4, -17.4]}, "notes_on_the_results": {"doubts": ["The layer is crowded, in that its weakest molecule gains 0.4 eV less than a lone one in r²SCAN+rVV10. Any one molecule's loss can relieve that, so a fast loss may only thin the layer."]}}}}, "precursor_on_a_full_layer": {"TiN(100)": "It wasn't calculated, since this layer isn't shown to stay at any of these temperatures, by any of the methods.", "SiO₂": {"note": "These take the layer as given, though r²SCAN+rVV10 doesn't show it to stay at 350 °C.", "cell": "1.45 nm², with 149 atoms in the slab and its layer, 1×1 k-points and a cutoff of 540 eV", "not_searched": ["No attack on the inhibitor was searched, since none of the usual sorts suits it and this precursor."], "whole_molecule": {"held_by": "no bond or hydrogen bond, going by distances", "shortest_distances_Å": {"its O to the face's Si": 3.44}, "height_of_its_Co_above_the_undisturbed_layer's_highest_heavy_atom_Å": 0.5, "bader_charge_of_the_bound_molecule_e": -0.02, "binding_energy_eV": {"r²SCAN+rVV10": -0.47, "rev-vdW-DF2": -0.37, "optB88-vdW": -0.64, "HSE06-D3(BJ)": -0.48, "ωB97M-V": -0.53, "spread": "0.27 eV (57%)"}, "vibrations": "estimated", "desorption": {"log10_rate_constant_per_second": {"r²SCAN+rVV10": [12.4, "at once", "at once"], "rev-vdW-DF2": ["at once", "at once", "at once"], "optB88-vdW": [10.5, 11.7, 12.5], "HSE06-D3(BJ)": [12.4, "at once", "at once"], "ωB97M-V": [11.7, 12.7, "at once"]}}}, "fastest_reaction_by_r²SCAN+rVV10_at_250_C": {"equation": "Co(CO)₃(NO) → Co(CO)₂(NO)* + CO", "sort": "loss of its CO to the gas", "lengths_at_its_top_Å": {"Co–C, parting": 3.52, "Co–O, forming": 2.74}, "reaction_energy_with_the_by_product_in_the_gas_eV": {"r²SCAN+rVV10": 1.3, "rev-vdW-DF2": 1.38, "optB88-vdW": 1.05, "HSE06-D3(BJ)": 1.09, "ωB97M-V": 0.74, "spread": "0.64 eV (49%)"}, "desorption_barrier_of_the_by_product_eV": {"r²SCAN+rVV10": 0.12, "rev-vdW-DF2": 0.1, "optB88-vdW": 0.16, "HSE06-D3(BJ)": 0.13, "ωB97M-V": 0.14, "spread": "0.06 eV (50%)"}, "vibrations": "from the clean face and estimated", "log10_prefactor_per_second_at_250_C": 13.6}}}, "precursor_on_a_layer_with_one_molecule_missing": {"TiN(100)": "It wasn't calculated, since this layer isn't shown to stay at any of these temperatures, by any of the methods.", "SiO₂": {"note": "These take the layer as given, though r²SCAN+rVV10 doesn't show it to stay at 350 °C.", "cell": "1.45 nm², with 137 atoms in the slab and its layer, 1×1 k-points and a cutoff of 540 eV", "not_searched": ["No attack on the inhibitor was searched, since none of the usual sorts suits it and this precursor."], "whole_molecule": {"held_by": "hydrogen bonding of its O to the face's H", "shortest_distances_Å": {"its O to the face's H": 2.28}, "height_of_its_Co_above_the_undisturbed_layer's_highest_heavy_atom_Å": -0.1, "bader_charge_of_the_bound_molecule_e": -0.01, "binding_energy_eV": {"r²SCAN+rVV10": -0.61, "rev-vdW-DF2": -0.45, "optB88-vdW": -0.73, "HSE06-D3(BJ)": -0.55, "ωB97M-V": -0.62, "spread": "0.28 eV (46%)"}, "vibrations": "estimated", "desorption": {"log10_prefactor_per_second_at_250_C": 16.8, "log10_rate_constant_per_second": {"r²SCAN+rVV10": [10.8, 12.0, 12.7], "rev-vdW-DF2": [12.7, "at once", "at once"], "optB88-vdW": [9.4, 10.8, 11.8], "HSE06-D3(BJ)": [11.5, 12.5, "at once"], "ωB97M-V": [10.7, 11.9, 12.6], "spread": [3.3, null, null]}}}}}, "comparison": {"about": "These are calculated steps on ideal slabs, and no forecast of whether or where a film grows, even where the methods agree. A rule that we built on such steps called 22 of 50 published cases of selective deposition rightly (44%), where always saying “no selectivity” gets 25. What follows comes from the same states as the rates above. The precursor's uptake is how often an empty site gains it for at least a second. Where the bound molecule stays that long, every collision is assumed to count, less any that a calculated saddle before that state turns back. Otherwise it's the collisions times the chance of its likeliest reaction that leaves its central atom there. It has a range where a product can fall back or carry that atom off, or where the whole molecule, if it ignored its neighbours, would fill most sites but leaves within a second, as the further step that uses that state up takes a second or no time. Where r²SCAN+rVV10 has a by-product leave within that second, its calculated exit is the further step, and gives no range. By our own criterion the inhibitor stays where a lone molecule takes the layer's form within 100 s at 100 Pa, and then can't return to the gas within a second. A form that loses an H to a metal, or an acidic one to a bare metallic nitride's N or a metal's adsorbed O (whose hop to the metal is assumed), stays instead unless it's over 0.2 eV uphill in free energy, with that H adsorbed or gone as H₂ at 0.1 Pa, and always where we lack the H's energy. The layer is then taken to be complete, unless heat removes one of its molecules, or takes one over the top of a scission on a metal (other than a β hydrogen's), within a second, which may only thin it, and the precursor then has no rate. Nor has it where a form that wouldn't last crosses such a top, or loses one of two fragments other than H, sooner than it returns to the gas. Otherwise, where no form stays the surface is taken to be clean, though a few molecules may still break there, and where only another form does, whose layer wasn't calculated, the precursor has no rate. A layer is full by our own cut-off on what a further molecule gains, and a missing molecule's site is as it was before the inhibitor came. Further bonds, cross-links and reactions of a molecule's leftover ligands are left out, and only a few sorts of loss were searched. A form that has given off a by-product is assumed not to return, though on a hydroxylated oxide it might, by taking a neighbouring OH's proton.", "the_inhibitor's_fate": {"TiN(100)": {"r²SCAN+rVV10": ["reacts too slowly to stay", "reacts too slowly to stay", "reacts too slowly to stay"], "rev-vdW-DF2": ["reacts too slowly to stay", "reacts too slowly to stay", "reacts too slowly to stay"], "optB88-vdW": ["reacts too slowly to stay", "reacts too slowly to stay", "reacts too slowly to stay"]}, "SiO₂": {"r²SCAN+rVV10": ["stays", "stays", "is thinned by heat"], "rev-vdW-DF2": ["stays", "stays", "is thinned by heat"], "optB88-vdW": ["stays", "stays", "is thinned by heat"], "HSE06-D3(BJ)": ["stays", "stays", "is thinned by heat"], "ωB97M-V": ["stays", "stays", "is thinned by heat"]}}, "log10_of_the_precursor's_uptake_on_TiN(100)_over_that_on_SiO₂": {"without the inhibitor": {"r²SCAN+rVV10": [14.7, 12.6, 11.0], "rev-vdW-DF2": [15.1, 12.9, 11.3], "optB88-vdW": [10.9, 9.5, 8.5], "spread": [4.2, 3.4, 2.8]}}, "at_250_C": {"the inhibitor": "By r²SCAN+rVV10, on TiN(100) the inhibitor reacts too slowly to stay, and on SiO₂ it stays. On TiN(100) the inhibitor would react in about 10^4.5 s, so a longer dose or a slightly lower barrier would leave some of it. On SiO₂ the inhibitor's own barrier is rough, as its top is no saddle. On SiO₂ heat removes a better-held molecule of the layer in very roughly 10^1 s (C₃H₉OSi* + H* → C₃H₁₀OSi, +2.2 eV), but that uses up the acidic H, and so only thins it. What that leaves can differ from the calculated gap. On SiO₂ one more molecule would still lower the free energy, by about 0.5 eV. On SiO₂ our full layer is denser than most measured trimethylsilyl layers on silica, so a real one may block far less.", "without the inhibitor": "By r²SCAN+rVV10, on TiN(100) the precursor binds by 2.7 eV and stays, and is assumed to be taken up at every collision, which is an upper limit, as any barrier on its way in is left out. On TiN(100) its bound state already has a bond far longer than in the gas, and so is partly reacted. On SiO₂ the precursor is taken up by reacting (Co(CO)₃(NO) → Co(CO)₂(NO)* + CO), at about 10^-8 s⁻¹. Its calculated uptake is at least tenfold faster on TiN(100) by all 3 methods."}}}